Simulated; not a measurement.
{"formula": "KCu4AsS4", "space_group": "P2_1", "property": "relaxed structure and ground state", "method": {"name": "MS2", "program": "VASP 6.6.1", "in_general": "The crystal is relaxed with density functional theory in VASP, a plane-wave PAW code, using MS2, a meta-GGA functional, with spin. DFT starts from a learned potential's guess (PET-MAD or PET-OMat) where that lies near the starting structure, and from the starting structure too where the guess goes far. A few collinear magnetic orders are tried wherever a moment survives, and the relaxation keeps the starting symmetry unless such an order lowers it. All this is at 0 K, for perfectly ordered crystals, without zero-point energy, spin–orbit coupling, a Hubbard U or long-range dispersion forces. VASP gives the energies, forces and stresses, and our own optimiser moves the atoms and the cell, with the stress corrected for the finite cutoff. In our tests, runs on one structure settled in states up to 0.17 eV per atom apart, and volumes were up to 8% too small."}, "values": {"volume_Å3_per_atom": 19.11, "density_g_per_cm3": 4.31, "formation_energy_eV_per_atom": -0.349, "band_gap_eV": 1.34, "least_direct_gap_eV": 1.35, "magnetic_order": "none"}, "structure": {"cell": {"a": 6.482, "b": 6.327, "c": 9.57, "beta": 103.14}, "sites": [["K", "2a", 0.1777, 0, 0.1342], ["Cu", "2a", 0.1337, 0.4815, 0.3956], ["Cu", "2a", 0.2096, 0.1328, 0.5488], ["Cu", "2a", 0.4242, 0.108, 0.8712], ["Cu", "2a", 0.4823, 0.8479, 0.5132], ["As", "2a", 0.302, 0.6318, 0.7461], ["S", "2a", 0.0353, 0.4322, 0.6062], ["S", "2a", 0.1143, 0.8983, 0.8057], ["S", "2a", 0.3416, 0.4322, 0.9476], ["S", "2a", 0.4337, 0.6146, 0.3384]], "relaxed_in": "MS2", "starting_structure": "a measured one from the Crystallography Open Database", "before_relaxation": {"space_group": "P2_1", "cell": {"a": 6.616, "b": 6.387, "c": 9.557, "beta": 103.38}, "sites": [["K", "2a", 0.1787, 0, 0.1367], ["Cu", "2a", 0.1379, 0.4965, 0.3891], ["Cu", "2a", 0.2065, 0.1414, 0.5634], ["Cu", "2a", 0.426, 0.1211, 0.8755], ["Cu", "2a", 0.4773, 0.8515, 0.5144], ["As", "2a", 0.2947, 0.6365, 0.7478], ["S", "2a", 0.035, 0.4436, 0.6034], ["S", "2a", 0.1169, 0.9042, 0.8069], ["S", "2a", 0.3341, 0.4398, 0.9491], ["S", "2a", 0.4385, 0.6191, 0.3415]]}}, "measured": ["Measured at an unlisted temperature: a = 6.616 Å, b = 6.387 Å, c = 9.557 Å and β = 103.38° (Yao et al., Journal of Solid State Chemistry, 2012; COD 1562758). The relaxed volume is 2.7% smaller. In the measured cell, the relaxed fractional coordinates put every atom within 0.15 Å of its measured place."], "notes_on_the_results": {"notes": ["Relaxed KCu₄AsS₄: space group P2_1, 20 atoms in the primitive cell, 19.11 Å³ per atom, 4.31 g/cm³", "Neighbours: K has 7 S at 3.13 to 3.56 Å, 1 Cu at 3.34 Å and 1 As at 3.41 Å [1 more As at 3.65 Å]. Cu1 has 4 S (2 at 2.27, 1 at 2.30 and 1 at 3.05 Å) and 3 Cu (2 at 2.59 and 1 at 2.63 Å) [CuS₄, with angles of 88 to 133°; 1 more S at 3.64 Å]. Cu2 has 4 S (3 at 2.29 to 2.33 and 1 at 3.05 Å) and 4 Cu (2 at 2.59, 1 at 2.60 and 1 at 2.63 Å). Cu3 has 4 S at 2.28 to 2.39 Å [CuS₄ tetrahedron, angles 105 to 115°]. Cu4 has 2 S at 2.19 and 2.20 Å (169° apart), 3 Cu (2 at 2.59 and 1 at 2.60 Å) and 1 As at 3.06 Å [1 more As at 3.59 Å]. As has 3 S (1 at 2.23, 1 at 2.27 and 1 at 2.31 Å), 3 Cu (1 at 3.06, 1 at 3.27 and 1 at 3.42 Å) and 1 K at 3.41 Å. S1 has 4 Cu (3 at 2.27 to 2.33 and 1 at 3.05 Å), 1 As at 2.31 Å and 1 K at 3.13 Å. S2 has 1 As at 2.23 Å, 3 Cu (1 at 2.27, 1 at 2.37 and 1 at 3.05 Å) and 2 K at 3.14 and 3.28 Å. S3 has 1 As at 2.27 Å, 2 Cu at 2.28 and 2.31 Å and 3 K (1 at 3.31, 1 at 3.41 and 1 at 3.56 Å). S4 has 5 Cu at 2.19 to 2.39 Å and 1 K at 3.32 Å.", "DFT ends in this structure both from the starting structure and from a learned potential's guess.", "Formation energy: −0.349 eV per atom, from bcc K (space group Im-3m), fcc Cu (space group Fm-3m), grey As (space group R-3m) and orthorhombic S₈ (space group Fddd).", "Magnetism: no moments survive from a start with parallel spins.", "Band gap (MS2): 1.34 eV, indirect, from Γ to a point near k = (0.2, 0, −0.25). At their nearest, the two edges' k-points lie 0.23 Å⁻¹ apart. The least direct gap is 1.35 eV, at a point near k = (0.2, 0, −0.17). Here k is in the reciprocal axes of the conventional cell."]}, "run_times": {"this_calculation": ["VASP, MS2 single point, 3 runs (20 atoms): from 4.0 min (12 k-points, spin-polarised, light settings) to 8.2 min (60 k-points) on 16 vCPUs, summing to 18 min.", "The learned potential PET-OMat, finite-difference Hessian to precondition DFT's relaxation, 2 runs (20 atoms): 11 to 12 s each on 4 vCPUs (AMD EPYC).", "VASP, MS2 relaxation, 2 runs (20 atoms, 12 k-points, 6 steps): 15 to 21 min each on 16 vCPUs (Intel Xeon).", "VASP, MS2 single point with band energies (20 atoms, 24 k-points, bands at 97 k-points): 19 min on 16 vCPUs (AMD EPYC).", "Together these used 20 vCPU-hours."]}}